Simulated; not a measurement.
{"formula": "Ti2IBr2Cl", "space_group": "Pmn2_1", "property": "magnetic ordering temperature, exchange couplings and magnons", "method": {"name": "r²SCAN+U+rVV10 (U = 1.4 eV on Ti) fit to collinear orders' energies, with a classical Monte Carlo", "program": "The DFT code and UppASD 6.0.2", "known_error": "On oxides and fluorides with a U it was mostly too low, and came within a quarter of the measured ordering temperature for 7 of 9 in our first test but only 1 of 11 in a second, where it gave 0.1 to 2 times the measured one, and it was far too high for a ferromagnetic iodide."}, "notes": ["These values belong to the calculated collinear order, which may well not be the real one, and another order would have others.", "The couplings are from the energies of collinear orders, with the relaxed crystal held. 13 runs were made, in cells of up to 24 atoms. The k-meshes have 12 to 24 points.", "The model leaves out anisotropy, which can hold a collinear order against a small gain.", "The Curie–Weiss temperature is much rougher than an ordering temperature, and can have the wrong sign where couplings compete.", "A coupling's neighbours are the number of such pairs that an atom of its first site has, on average.", "With the same couplings, quantum spins S would have mean-field and Curie–Weiss temperatures (S + 1)/S times as large as these classical ones.", "With a U the couplings and magnons may still be too strong. Classical spins order too low, which can hide that in the temperature.", "An element's sites are numbered as they come in the structure.", "The values leave out spin–orbit coupling.", "The remaining notes are on the crystal's structure and ground state.", "In our tests on five chlorides and bromides, the gap in r²SCAN with a U was up to 1.5 eV too narrow.", "r²SCAN+U+rVV10 can choose the wrong magnetic order, or give one to a crystal that really has none."], "caution": "Some of these results are doubtful; see the notes after them.", "structure": {"cell": {"a": 3.944, "b": 6.734, "c": 13.041}, "sites": [["Ti", "2a", 0, -0.09, -0.0041], ["Ti", "2a", 0, 0.5778, 0.5], ["I", "2a", 0, 0.9224, 0.6335], ["Br", "2a", 0, 0.2496, 0.3796], ["Br", "2a", 0, 0.253, 0.8843], ["Cl", "2a", 0, 0.5824, 0.0982]], "relaxed_in": "r²SCAN+U+rVV10 (U = 1.4 eV on Ti)", "starting_structure": "a calculated one from the Open Quantum Materials Database"}, "values": {"neel_temperature_K": null, "mean_field_temperature_K": null, "curie_weiss_temperature_K": -111, "model_keeps_the_order": false, "magnon_bandwidth_meV": null, "mean_spins_with_what_they_induce_μB": {"Ti1": 2.0, "Ti2": 2.0}, "chief_couplings": [{"pair": "Ti1–Ti2", "distance_Å": 3.83, "neighbours": 2, "spins": "opposed", "J_meV": -5.96}, {"pair": "Ti1–Ti2", "distance_Å": 3.97, "neighbours": 2, "spins": "opposed", "J_meV": -4.23}, {"pair": "Ti1–Ti1", "distance_Å": 3.94, "neighbours": 2, "spins": "parallel", "J_meV": -5.82}, {"pair": "Ti2–Ti2", "distance_Å": 3.94, "neighbours": 2, "spins": "parallel", "J_meV": -2.15}, {"pair": "Ti2–Ti2", "distance_Å": 6.73, "neighbours": 2, "spins": "parallel", "J_meV": -0.44}]}, "ground_state": {"method": "r²SCAN+U+rVV10", "program": "dft", "energy_above_hull_meV_per_atom": 16, "magnetic_order": "antiferromagnetic"}, "notes_on_the_results": {"notes": ["They are fitted to E = −Σ J e·e over pairs of unit vectors, so a positive J favours parallel spins. There are 7 couplings, out to 6.8 Å, which take in those of longer bonds. Of the couplings, 2 are too small to tell from none, and taken as none. The fit has no separate term for 2 bonds within that reach, the shortest at 6.77 Å, so their couplings are either missing or taken in by others. The fit misses the energies by 0.07 meV per spin, where those energies span 20 meV per spin.", "All of one atom's couplings add up to: Ti1 +8.73, Ti2 +15.2 meV. In such a sum each counts as positive where it favours this order. In the model, parallel spins lie 20 meV per spin above this order, with the structure held.", "Cooled in UppASD, the model ends in a spiral or canted state, 1.0 meV per spin below this order. That gain is 14.8% of the cooled state's energy. In that state the Ti1–Ti2 pairs at 3.83 Å that are opposed in this order have a mean cosine of −0.65, and the Ti1–Ti1 pairs at 3.94 Å that are parallel in this order have a mean cosine of −0.14.", "In a classical Monte Carlo (UppASD) the cooled state orders at 14 K, against 54 K in mean field. Since that state isn't the collinear order that was calculated, neither of its temperatures is given as a value. In one direction its order has next to no stiffness, since its layers or chains are hardly coupled or since couplings cancel, and a lone layer or chain of such spins never quite orders. So the Monte Carlo's figure is only an estimate: the temperature at which the order spreads across the finite sample that was simulated, or across one of its layers. Whether and where the real crystal orders would depend on its anisotropy and on quantum fluctuations, which are left out.", "The remaining notes are on the crystal's structure and ground state.", "The crystal's relaxation moved far from the starting structure."]}, "run_times": {"this_property": ["r²SCAN+U+rVV10 single point, 9 runs (spin-polarised): from 25 s (12 atoms, 24 k-points) to 1.8 min (24 atoms, 12 k-points) on 4 vCPUs (Intel Xeon), summing to 7.2 min.", "r²SCAN+U+rVV10 single point, 4 runs (24 atoms, 18 k-points, spin-polarised): 20 to 41 s each on 16 vCPUs, summing to 2.2 min.", "UppASD, classical Heisenberg Monte Carlo temperature scan with the model's ground state (4 spins and 14 couplings per cell, supercells of some thousands of spins): 49 s on 16 vCPUs (AMD EPYC).", "Together these used 77 vCPU-minutes."]}}